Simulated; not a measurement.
{"reaction": "TiCpF3 → TiCpF2 + F", "what": "Loss of F from (cyclopentadienyl)trifluorotitanium as a radical, in the gas", "ligands": {"Cp": "cyclopentadienyl"}, "about": "Each species is calculated as one uncharged molecule in vacuum, in its lowest form found, whatever its form in a real solid, liquid or vapour. Molecules are chosen to fill series, and some have never been made.", "series": ["Loss of F from MCpF3 as a radical, in the gas", "Loss of X from TiCpX3 as a radical, in the gas", "Loss of F from TiF3Z as a radical, in the gas", "Loss of F from TiFₙCp₄₋ₙ as a radical, in the gas"], "method": {"program": "The DFT code, in Gaussian basis sets, with all electrons and scalar relativity (X2C).", "structures": "Shapes, conformers and spins were searched with the learned potential OrbMol-v2. The lowest few of each spin were then relaxed in PBE0-D3(BJ), which also gave the harmonic vibrations. That used x2c-TZVPPall on C and H, and the energies' basis on other atoms.", "energies": "Single points on those structures, each with a search for lower electronic states, in x2c-TZVPPall (quadruple zeta from K on) with added diffuse functions, and with no counterpoise correction. Open shells are unrestricted, and so is a singlet where that lowers it. Each species has the spin that is lowest in ωB97M-V, which is the main method. ωB97M(2) is a double hybrid. Its second-order term can fail badly for a partly filled d shell, above all in the first row.", "CCSD(T)": "On restricted Hartree–Fock orbitals, in x2c-TZVPPall, plus MP2's change on going to x2c-QZVPPall with added diffuse functions. Hf to Hg instead have cc-pwCVTZ-PP and cc-pwCVQZ-PP, with core potentials. The valence is correlated, with any shells just under it, and the rest is frozen. It isn't extrapolated to a complete basis.", "thermal_terms": "An ideal gas at 1 bar, of rigid rotors with PBE0-D3(BJ)'s unscaled harmonic vibrations. The entropy of modes under about 100 cm⁻¹ is damped by Grimme's formula. Only one conformer counts, so entropies and free energies of floppy molecules are rough. All the methods share these terms, and the spin–orbit shift.", "charges_and_bond_orders": "Intrinsic charges and spin populations come from the DFT code's own form of intrinsic atomic orbitals, and bond orders are Wiberg–Mayer indices in similar orbitals.", "spin_orbit_coupling": "Only degenerate radicals' first-order lowering is counted, from their PBE0 orbitals, or for a free atom from the DFT code's built-in PBE atom."}, "check_against_measurements": "On 30 measured transition metals' bond enthalpies (nearly all to F, Cl or methyl, and none of them to Zr or Hf), ωB97M-V is off by a mean of 18 kJ/mol (4.8%), and passes the marks that were set beforehand. Its changes between like molecules are 23% off, and 47 of the 49 clear ones have the right sign. The other methods' mean errors are PBE0-D3(BJ) 3.7%, r²SCAN-D4 6.2%, ωB97M(2) 5.3%, CCSD(T) 3.8% on 25. CCSD(T)'s leaves out 1 case with a free Cu atom or opposed spins, withheld by a rule made after this check showed that such values can be far off.", "check_of_the_search": "Of 139 random reactions that were searched again, with 2.5 times the effort and other random starts, 0 of 263 species and 2 of 32 saddles came out over 4 kJ/mol lower. The largest fall in a barrier was 41 kJ/mol (13%). The reaction enthalpies moved by a mean of 0.1 kJ/mol (0.04%). That leaves out 1 whose repeat hadn't ended.", "products_less_reactants": {"enthalpy_at_298_K_kJ_per_mol": {"ωB97M-V": 501.3, "PBE0-D3(BJ)": 502.6, "r²SCAN-D4": 545.3, "ωB97M(2)": 517.2, "CCSD(T)": 517.1}, "agreement": "The 5 values agree on its sign. They span 44 kJ/mol, or 9% of ωB97M-V's.", "its_parts_kJ_per_mol": {"ωB97M-V electronic energy": 507.9, "spin–orbit shift": -1.7, "PBE0-D3(BJ) zero-point energy": -8.9, "heating to 298 K": 3.9}, "PBE0-D3(BJ)_entropy_at_298_K_J_per_mol_K": 145, "ωB97M-V_Gibbs_energy_at_1_bar_kJ_per_mol": {"298 K": 458, "500 K": 429, "700 K": 400}, "D3(BJ)_dispersion's_part_of_PBE0's_value_kJ_per_mol": 3.8}, "the_broken_bond_in_PBE0-D3(BJ)": {"ligand": "F", "distances_Å": {"Ti–F": 1.769}, "bond_order": 0.85, "relaxed_force_constant_N_per_m": 404, "ligand's_intrinsic_charge_e": -0.47, "ligand's_Bader_charge_e": -0.65, "electronic_energy_to_part_the_unrelaxed_fragments_kJ_per_mol": 557, "their_relaxation_afterwards_kJ_per_mol": {"the rest": -47, "the ligand": 0}}, "ceilings_on_the_rate": {"method": "A rough ceiling, as no path was searched: the equilibrium constant, times the rate at which the two products would rejoin if every collision of hard spheres 5 Å across did so, and at most kT/h. A barrier to rejoining, a change of spin or the need to line up makes the real rate lower, perhaps by powers of ten. It's the forward rate alone, in the high-pressure limit, so a small molecule at a reactor's pressure can be far slower, and a surface far faster. The rates aren't checked against measurements, and an error of 10 kJ/mol changes one 8-fold at 300 °C. The methods share their entropies, whose error can be tenfold too, and isn't in the spread.", "200 °C": {"log10_of_the_rate_per_s": {"ωB97M-V": -37.8, "PBE0-D3(BJ)": -38.0, "r²SCAN-D4": -42.7, "ωB97M(2)": -39.6, "CCSD(T)": -39.6}, "spread_across_methods_in_powers_of_ten": 4.9, "in_ωB97M-V": {"set_by": "the products' parting", "ΔH_kJ_per_mol": 502, "log10_of_the_prefactor_of_exp(−ΔH/RT)_per_s": 17.6}}, "300 °C": {"log10_of_the_rate_per_s": {"ωB97M-V": -28.2, "PBE0-D3(BJ)": -28.3, "r²SCAN-D4": -32.2, "ωB97M(2)": -29.6, "CCSD(T)": -29.6}, "spread_across_methods_in_powers_of_ten": 4.0, "in_ωB97M-V": {"set_by": "the products' parting", "ΔH_kJ_per_mol": 502, "log10_of_the_prefactor_of_exp(−ΔH/RT)_per_s": 17.6}}, "400 °C": {"log10_of_the_rate_per_s": {"ωB97M-V": -21.4, "PBE0-D3(BJ)": -21.5, "r²SCAN-D4": -24.9, "ωB97M(2)": -22.7, "CCSD(T)": -22.7}, "spread_across_methods_in_powers_of_ten": 3.4, "in_ωB97M-V": {"set_by": "the products' parting", "ΔH_kJ_per_mol": 502, "log10_of_the_prefactor_of_exp(−ΔH/RT)_per_s": 17.5}}}, "species": [{"species": "TiCpF3", "name": "(cyclopentadienyl)trifluorotitanium", "formula": "C5H5F3Ti", "spin": "singlet", "starts_relaxed": {"by the learned potential": 24, "by DFT, until clearly higher": 1}, "in_PBE0-D3(BJ)": {"bonds_to_the_centre": [{"ligand": "Cp", "count": 1, "binds": "by 5 of its 5 possible donor atoms", "distances_Å": {"Ti–C": [2.357, 2.36, 2.362, 2.365, 2.365]}, "sum_of_those_bonds'_orders": 1.24, "ligand's_intrinsic_charge_e": -0.24}, {"ligand": "F", "count": 3, "distances_Å": {"Ti–F": 1.769}, "bond_order": 0.85, "relaxed_force_constant_N_per_m": 404, "ligand's_intrinsic_charge_e": -0.47}], "angles_degrees": {"Cp–Ti–F": [114], "F–Ti–F": [104, 105]}, "centre's_charge_e": {"intrinsic": 1.65, "Bader": 2.29}, "dipole_moment_D": 3.66, "highest_filled_level_eV": -8.0, "orbital_gap_eV": 5.99, "zero_point_energy_kJ_per_mol": 241.7, "entropy_at_298_K_J_per_mol_K": 394, "strongest_harmonic_infrared_bands_[cm⁻¹,km/mol]": [[404, 18], [706, 191], [727, 318], [844, 184], [1049, 33]], "atoms_Å": "Ti 0.000 0.000 0.000; C -0.761 2.177 -0.521; C -1.367 1.282 -1.429; C -0.351 0.716 -2.226; C 0.882 1.245 -1.800; C 0.627 2.151 -0.746; H -1.268 2.727 0.257; H -2.418 1.038 -1.471; H -0.489 -0.046 -2.977; H 1.856 0.967 -2.172; H 1.375 2.679 -0.175; F -1.069 0.138 1.403; F 1.624 -0.140 0.686; F -0.342 -1.607 -0.656"}}, {"species": "TiCpF2", "name": "(cyclopentadienyl)difluorotitanium", "formula": "C5H5F2Ti", "spin": "doublet", "⟨S²⟩_in_ωB97M-V": 0.752, "starts_relaxed": {"by the learned potential": 24, "by DFT, until clearly higher": 1}, "in_PBE0-D3(BJ)": {"bonds_to_the_centre": [{"ligand": "Cp", "count": 1, "binds": "by 5 of its 5 possible donor atoms", "distances_Å": {"Ti–C": [2.332, 2.339, 2.344, 2.369, 2.373]}, "sum_of_those_bonds'_orders": 1.17, "ligand's_intrinsic_charge_e": -0.37}, {"ligand": "F", "count": 2, "distances_Å": {"Ti–F": 1.792}, "bond_order": 0.79, "relaxed_force_constant_N_per_m": 377, "ligand's_intrinsic_charge_e": -0.53}], "angles_degrees": {"Cp–Ti–F": [121, 122], "F–Ti–F": [117]}, "centre's_charge_e": {"intrinsic": 1.43, "Bader": 1.9}, "centre's_intrinsic_spin_population": 1.02, "dipole_moment_D": 2.67, "highest_filled_level_eV": -6.25, "orbital_gap_eV": 4.45, "zero_point_energy_kJ_per_mol": 232.8, "entropy_at_298_K_J_per_mol_K": 380, "strongest_harmonic_infrared_bands_[cm⁻¹,km/mol]": [[123, 17], [670, 146], [714, 174], [827, 158], [1041, 37]], "atoms_Å": "Ti 0.000 0.000 0.000; C 1.361 1.565 1.066; C 1.635 0.321 1.683; C 2.198 -0.530 0.719; C 2.283 0.181 -0.502; C 1.788 1.483 -0.279; H 0.927 2.430 1.545; H 1.396 0.053 2.701; H 2.473 -1.563 0.870; H 2.669 -0.202 -1.434; H 1.684 2.256 -1.024; F -0.902 0.751 -1.354; F -0.820 -1.331 0.879"}}, {"species": "F", "name": "fluorine atom", "formula": "F", "smiles": "[F]", "spin": "doublet", "⟨S²⟩_in_ωB97M-V": 0.752}], "run_times": ["search over shapes, conformers and spins, with the learned potential OrbMol-v2, 2 runs (13 to 14 atoms): 33 to 47 s each on 4 vCPUs (AMD EPYC).", "PBE0-D3(BJ) relaxations and vibrations, in the DFT code, 2 runs (13 to 14 atoms): 163 to 265 s each on 8 vCPUs (AMD EPYC).", "single points in four functionals, with PBE0's charges and bond orders, in the DFT code, 2 runs (13 to 14 atoms): 147 to 198 s each on 8 vCPUs (AMD EPYC).", "PBE0-D3(BJ) relaxations and vibrations, in the DFT code (1 atoms): 4 s on 4 vCPUs (AMD EPYC).", "single points in four functionals, with PBE0's charges and bond orders, in the DFT code (1 atoms): 3 s on 4 vCPUs (AMD EPYC).", "CCSD(T) in a triple-zeta basis, and MP2 in a quadruple-zeta one, in the DFT code (14 atoms): 400 s on 16 vCPUs (AMD EPYC).", "CCSD(T) in a triple-zeta basis, and MP2 in a quadruple-zeta one, in the DFT code, in which at least one calculation stopped for want of memory (13 atoms): 201 s on 16 vCPUs (AMD EPYC).", "CCSD(T) in a triple-zeta basis, and MP2 in a quadruple-zeta one, in the DFT code (13 atoms): 888 s on 32 vCPUs (AMD EPYC).", "CCSD(T) in a triple-zeta basis, and MP2 in a quadruple-zeta one, in the DFT code (1 atoms): 4 s on 4 vCPUs (AMD EPYC).", "PBE0-D3(BJ) single points of the two unrelaxed fragments, in the DFT code (13 atoms): 17 s on 4 vCPUs (AMD EPYC)."]}